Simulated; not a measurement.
{"formula": "NiAl2O4", "space_group": "Cm", "property": "Bader charges", "method": {"name": "r²SCAN+U (U = 2.4 eV on Ni), with Bader's analysis of the density", "program": "our DFT code", "known_error": "In our tests on over 100 crystals, our DFT code's and VASP's mean charges of an element differed by 0.01 e in the median, and by about 0.3 e at most, in perchlorates, where our DFT code's match a calculation with all the electrons."}, "notes": ["Sites are numbered by element in the order of the structure's list, and are given only where an element's atoms differ by 0.05 e or more.", "A Bader charge is not an oxidation state: in a salt it's usually smaller, and in an alloy it also counts how the atoms share the space.", "Our own script averages the atoms' charges, and gives any maximum of the density on a bond between two like atoms of a non-metal or metalloid to those atoms.", "The remaining notes are on the crystal's structure and ground state.", "In our tests on oxides of divalent Mn or Ni, the gap in r²SCAN with a U was mostly too narrow, by up to 1.8 eV.", "r²SCAN+U can choose the wrong magnetic order, or give one to a crystal that really has none."], "caution": "The crystal's structure or ground state is in some doubt; see the notes after the results.", "values": {"mean_charges_e": {"Ni": 1.3, "Al": 2.58, "O": -1.62}, "charges_of_unlike_sites_e": {"O1": -1.54, "O2": -1.66, "O3": -1.66, "O4": -1.64, "O5": -1.53, "O6": -1.65, "O7": -1.66, "O8": -1.64, "O9": -1.73, "O10": -1.66, "O11": -1.66, "O12": -1.66, "O13": -1.66, "O14": -1.73, "O15": -1.66, "O16": -1.65, "O17": -1.57, "O18": -1.66, "O19": -1.53, "O20": -1.57, "O21": -1.66, "O22": -1.57, "O23": -1.53, "O24": -1.57}, "mean_basin_volumes_Å3": {"Ni": 8.7, "Al": 3.4, "O": 12.5}}, "structure": {"cell": {"a": 9.906, "b": 5.709, "c": 18.808, "beta": 100.23}, "sites": [["Ni", "2a", 0, 0, 0], ["Ni", "2a", 0.0315, 0, 0.5958], ["Ni", "2a", 0.1212, 0, 0.875], ["Ni", "2a", 0.244, 0, 0.7508], ["Ni", "2a", 0.2861, 0, 0.3407], ["Ni", "2a", 0.4993, 0, 0.4992], ["Ni", "2a", 0.7543, 0, 0.2489], ["Ni", "2a", 0.8789, 0, 0.1252], ["Al", "2a", 0.2293, 0, 0.1585], ["Al", "2a", 0.3731, 0, 0.6221], ["Al", "2a", 0.4717, 0, 0.9083], ["Al", "2a", 0.5278, 0, 0.0907], ["Al", "2a", 0.6295, 0, 0.3719], ["Al", "2a", 0.721, 0, 0.6543], ["Al", "2a", 0.771, 0, 0.8438], ["Al", "2a", 0.9787, 0, 0.4047], ["Al", "4b", 0.0069, 0.2518, 0.2491], ["Al", "4b", 0.2499, 0.2502, 0.0004], ["Al", "4b", 0.2534, 0.2458, 0.4991], ["Al", "4b", 0.495, 0.2519, 0.7513], ["O", "2a", 0.0487, 0, 0.7005], ["O", "2a", 0.0688, 0, 0.1929], ["O", "2a", 0.1957, 0, 0.0594], ["O", "2a", 0.2032, 0, 0.5576], ["O", "2a", 0.3064, 0, 0.445], ["O", "2a", 0.3096, 0, 0.9415], ["O", "2a", 0.4404, 0, 0.8088], ["O", "2a", 0.4628, 0, 0.3071], ["O", "2a", 0.5513, 0, 0.6875], ["O", "2a", 0.5606, 0, 0.1871], ["O", "2a", 0.6899, 0, 0.0572], ["O", "2a", 0.696, 0, 0.5569], ["O", "2a", 0.804, 0, 0.9412], ["O", "2a", 0.8102, 0, 0.4383], ["O", "2a", 0.9289, 0, 0.8085], ["O", "2a", 0.9503, 0, 0.3077], ["O", "4b", 0.0731, 0.2528, 0.9411], ["O", "4b", 0.0775, 0.2598, 0.436], ["O", "4b", 0.1752, 0.2708, 0.3107], ["O", "4b", 0.1713, 0.255, 0.809], ["O", "4b", 0.3196, 0.2393, 0.6862], ["O", "4b", 0.3302, 0.2464, 0.1914], ["O", "4b", 0.4212, 0.2314, 0.5618], ["O", "4b", 0.4263, 0.2475, 0.0576]], "relaxed_in": "r²SCAN+U (U = 2.4 eV on Ni)", "starting_structure": "a calculated one from the Materials Project"}, "ground_state": {"method": "r²SCAN+U", "program": "our DFT code", "energy_above_hull_meV_per_atom": 36, "magnetic_order": "antiferromagnetic"}, "notes_on_the_results": {"notes": ["The remaining notes are on the crystal's structure and ground state.", "The crystal lies 36 meV per atom above another structure of this formula, one from OQMD in space group P4_122."]}, "run_times": {"this_property": ["Our DFT code, r²SCAN+U single point with Bader charges (112 atoms, 49 k-points, spin-polarised): 22 min on 16 vCPUs (AMD EPYC)."]}}